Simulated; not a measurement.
{"series": "Ru(cymene)(chd)* → Ru(cyclo[CH2CHCHCHCHCH])(cymene)* + H* (cymene is p-cymene, C10H14) (chd is 1,3-cyclohexadiene, C6H8) on Ru(0001)", "what_changes": "the layer that covers the face", "about": "These values are gathered from the members' own records, and the series may have further members that aren't given here. A pair of members is compared in the methods that have both. The methods disagree on it if two put it in opposite orders, each by more than any stated margin, and it's otherwise too close to tell if one is within that margin. Signs are counted likewise. A percentage is null where the mean size is within the margin. Agreement between methods doesn't show that they're right.", "quantities": [{"quantity": "the top above the free molecule, in eV", "methods_and_checks": ["Plane-wave PAW DFT. rev-vdW-DF2 made the structures and vibrations, from starts that learned potentials proposed, and r²SCAN+rVV10, optB88-vdW and RPBE are single points on those structures. optB88-vdW is close kin to rev-vdW-DF2, so their agreement shows little. RPBE has no dispersion, so it binds large fragments too weakly, to the slab and to each other. A star marks what is adsorbed. Energies are electronic, with no zero-point energy unless they say so. PET-MAD ran with D3 dispersion. A covered cell keeps its whole layer, and no barrier to getting through that is counted. Against 15 barriers of small molecules on Ru, Rh, Ir and NiAl, derived from measurements (three are those of functionals that match molecular beams, one of them RPBE), the mean absolute error was 0.41 eV (46% of the mean size) in rev-vdW-DF2, 0.50 (55%) in r²SCAN+rVV10, 0.35 (39%) in optB88-vdW and 0.16 (18%) in RPBE. On average rev-vdW-DF2 put the 7 from the gas 0.56 eV (77%) too low, the 5 splittings on the surface 0.29 eV (31%) too low and the 3 recombinations 0.28 eV (22%) too high. In rev-vdW-DF2, 29 differences between them of over 0.2 eV (0.87 on average) were 58% off, and 86% had the right sign. So rev-vdW-DF2 missed our pass mark (0.2 eV and 25%, with differences under 50% off and 85% right in sign). RPBE met it. Trends between faces are barely tested. No measured case had a halogen, a precursor or a large ligand, or was on Mo or a silicide. That check is of clean faces. Among spectators only two values were checked, water's binding among O on Ru and CO's barrier to burning among O on Rh (with 0.44 of a layer, against the measured 0.5), and the mean absolute error was 0.18 eV (20% of the mean size) in rev-vdW-DF2, 0.33 (37%) in r²SCAN+rVV10, 0.18 (21%) in optB88-vdW and 0.27 (30%) in RPBE. These are too few for a pass."], "members": [{"member": "none", "rev-vdW-DF2": -1.05, "r²SCAN+rVV10": -1.44, "optB88-vdW": -1.01, "RPBE": 1.2}, {"member": "cymene*, 1 in the cell, or 0.6 a nm² (cymene is p-cymene, C10H14)", "note": "Its own record lists doubts.", "rev-vdW-DF2": -0.65, "r²SCAN+rVV10": -0.92, "optB88-vdW": -0.85, "RPBE": 1.54}, {"member": "NH*, 6 in the cell, or 3.8 a nm²", "note": "Its own record lists doubts.", "rev-vdW-DF2": -0.21, "r²SCAN+rVV10": -0.57, "optB88-vdW": -0.19, "RPBE": 2.17}, {"member": "H*, 8 in the cell, or 5.0 a nm²", "note": "Its own record lists doubts.", "rev-vdW-DF2": -0.91, "r²SCAN+rVV10": -1.27, "optB88-vdW": -0.91, "RPBE": 1.3}, {"member": "O*, 8 in the cell, or 5.0 a nm²", "note": "Its own record lists doubts.", "rev-vdW-DF2": -0.63, "r²SCAN+rVV10": -0.98, "optB88-vdW": -0.69, "RPBE": 1.65}, {"member": "CO*, 9 in the cell, or 5.7 a nm²", "note": "Its own record lists doubts.", "rev-vdW-DF2": -1.43, "r²SCAN+rVV10": -1.75, "optB88-vdW": -1.3, "RPBE": 2.13}, {"member": "NH*, 9 in the cell, or 5.7 a nm²", "note": "Its own record lists doubts.", "rev-vdW-DF2": -0.26, "r²SCAN+rVV10": -0.54, "optB88-vdW": -0.35, "RPBE": 1.83}, {"member": "O*, 12 in the cell, or 7.5 a nm²", "note": "Its own record lists doubts.", "rev-vdW-DF2": -0.74, "r²SCAN+rVV10": -1.0, "optB88-vdW": -0.85, "RPBE": 1.41}, {"member": "H*, 16 in the cell, or 10.1 a nm²", "note": "Its own record lists doubts.", "rev-vdW-DF2": -0.76, "r²SCAN+rVV10": -1.11, "optB88-vdW": -0.78, "RPBE": 1.51}], "agreement": {"margin": 0.05, "all methods but RPBE": {"on_each_member's_sign": {"agree": 9, "disagree": 0}, "on_each_pair's_order": {"agree": 30, "disagree": 3, "too_close_to_tell": 3}}, "all methods": {"on_each_member's_sign": {"agree": 0, "disagree": 9}, "on_each_pair's_order": {"agree": 22, "disagree": 10, "too_close_to_tell": 4}}, "r²SCAN+rVV10 against rev-vdW-DF2": {"on_each_member's_sign": {"agree": 9, "disagree": 0}, "on_each_pair's_order": {"agree": 32, "disagree": 0, "too_close_to_tell": 4}, "mean_difference": -0.327, "mean_absolute_difference_as_percent_of_the_mean_size": 44.3, "mean_absolute_difference_in_changes_between_members_as_percent_of_their_mean_size": 12.4}, "optB88-vdW against rev-vdW-DF2": {"on_each_member's_sign": {"agree": 9, "disagree": 0}, "on_each_pair's_order": {"agree": 31, "disagree": 1, "too_close_to_tell": 4}, "mean_difference": -0.0322, "mean_absolute_difference_as_percent_of_the_mean_size": 10.1, "mean_absolute_difference_in_changes_between_members_as_percent_of_their_mean_size": 25.9}, "RPBE against rev-vdW-DF2": {"on_each_member's_sign": {"agree": 0, "disagree": 9}, "on_each_pair's_order": {"agree": 24, "disagree": 7, "too_close_to_tell": 5}, "mean_difference": 2.38, "mean_absolute_difference_as_percent_of_the_mean_size": 322.0, "mean_absolute_difference_in_changes_between_members_as_percent_of_their_mean_size": 86.0}}}]}